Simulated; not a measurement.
{"formula": "MgPdTeO6", "space_group": "P-31c", "property": "electric field gradients and quadrupole couplings", "method": {"name": "r²SCAN", "program": "dft", "known_error": "In our tests on 74 crystals, 83 quadrupole couplings of various elements lay typically 10% from the measured ones, and within 25% four times in five, though small ones can be far off."}, "notes": ["The gradients are for atoms at rest. Vzz is the tensor's principal value of largest size. A coupling is the size of eQVzz/h, for the isotope's tabulated quadrupole moment Q (Stone, IAEA, INDC(NDS)-0833, 2021).", "Spin–orbit coupling is left out, which can move the gradients at and beside Te. In our tests it moved some heavy elements' by next to nothing, and Bi's in Bi₂Se₃ by over half.", "The remaining notes are on the crystal's structure and ground state.", "In our tests on compounds of Rh, Ir, Pd, Pt or Au with oxygen or a halogen, the gap in r²SCAN was typically 30 to 50% narrower than HSE06's, which may itself be too wide."], "values": {"sites": {"Mg": {"Vzz_1e21_V_per_m2": -0.12, "asymmetry": 0.0, "Vzz_axis": "along c", "isotope": "25Mg", "quadrupole_coupling_size_MHz": 0.58, "highest_NQR_line_MHz": 0.174}, "Pd": {"Vzz_1e21_V_per_m2": null}, "Te": {"Vzz_1e21_V_per_m2": 5.64, "asymmetry": 0.0}, "O": {"Vzz_1e21_V_per_m2": -14.5, "asymmetry": 0.38, "isotope": "17O", "quadrupole_coupling_size_MHz": 8.99, "highest_NQR_line_MHz": 2.62}}}, "structure": {"cell": {"a": 5.081, "c": 9.034}, "sites": [["Mg", "2b", 0, 0, 0], ["Pd", "2c", "1/3", "2/3", 0.25], ["Te", "2d", "2/3", "1/3", 0.25], ["O", "12i", 0.0089, 0.3551, 0.6326]], "relaxed_in": "r²SCAN", "starting_structure": "a calculated one from the Alexandria database"}, "ground_state": {"method": "r²SCAN", "program": "dft", "energy_above_hull_meV_per_atom": 0, "magnetic_order": "none"}, "notes_on_the_results": {"notes": ["In 10²¹ V/m², Vzz comes out as −2.12 (asymmetry 0.00) at Pd. That isn't given as a value, since it's what is left of large parts that cancel, on which our codes have disagreed."]}, "run_times": {"this_property": ["r²SCAN single point with electric field gradients (18 atoms, 256 k-points): 13 s on 4 vCPUs (AMD EPYC)."]}}